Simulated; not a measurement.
{"formula": "TaNbZn", "space_group": "Cmmm", "property": "Bader charges", "method": {"name": "r²SCAN, with Bader's analysis of the density", "program": "our DFT code", "known_error": "In our tests on over 100 crystals, our DFT code's and VASP's mean charges of an element differed by 0.01 e in the median, and by about 0.3 e at most, in perchlorates, where our DFT code's match a calculation with all the electrons."}, "notes": ["Sites are numbered by element in the order of the structure's list, and are given only where an element's atoms differ by 0.05 e or more.", "A Bader charge is not an oxidation state: in a salt it's usually smaller, and in an alloy it also counts how the atoms share the space.", "Our own script averages the atoms' charges, and gives any maximum of the density on a bond between two like atoms of a non-metal or metalloid to those atoms.", "Electrons between the atoms, as in an electride, count as an atom's unless the density has a maximum there.", "The values leave out spin–orbit coupling."], "values": {"mean_charges_e": {"Ta": 0.19, "Nb": 0.48, "Zn": -0.66}, "charges_of_unlike_sites_e": {"Ta1": 0.34, "Ta2": 0.03}, "mean_basin_volumes_Å3": {"Ta": 17.3, "Nb": 16.8, "Zn": 15.7}}, "structure": {"cell": {"a": 4.295, "b": 12.831, "c": 3.621}, "sites": [["Ta", "2a", 0, 0, 0], ["Ta", "2c", 0.5, 0, 0.5], ["Nb", "4i", 0, 0.3297, 0], ["Zn", "4j", 0, 0.1616, 0.5]], "relaxed_in": "r²SCAN", "starting_structure": "a calculated one from the Alexandria database"}, "ground_state": {"method": "r²SCAN", "program": "our DFT code", "energy_above_hull_meV_per_atom": 92, "magnetic_order": "none"}, "run_times": {"this_property": ["Our DFT code, r²SCAN single point with Bader charges (6 atoms, 864 k-points): 39 s on 4 vCPUs (Intel Xeon)."]}}